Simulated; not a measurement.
{"formula": "HfFeSi", "space_group": "P-62m", "property": "electric field gradients and quadrupole couplings", "method": {"name": "r²SCAN", "program": "dft", "known_error": "In our tests on 74 crystals, none a known magnet or with a U, 83 quadrupole couplings lay typically 10% from the measured ones, but small ones can be far off, and in four salts with nearly degenerate d orbitals Fe's Mössbauer splittings were mostly 1.6 to 3 times too large."}, "notes": ["The gradients are for atoms at rest. Vzz is the tensor's principal value of largest size. A coupling is the size of eQVzz/h, for the isotope's tabulated quadrupole moment Q (Stone, IAEA, INDC(NDS)-0833, 2021). A site's number counts its element's sites in the structure's order.", "Spin–orbit coupling is left out, which can move the gradients at and beside Hf. In our tests it moved some heavy elements' by next to nothing, and Bi's in Bi₂Se₃ by over half.", "The remaining notes are on the crystal's structure and ground state.", "r²SCAN puts the magnetic metals Cr, Fe and Co too low in energy beside many of their compounds, so one that has been made can seem unstable, most of all where that element is among its competing phases.", "r²SCAN can give a metal moments that are too large, or that the real one lacks, and can choose the wrong order."], "caution": "Some of these results are doubtful; see the notes after them.", "values": {"sites": {"Hf": {"Vzz_1e21_V_per_m2": -2.53, "asymmetry": 0.43, "Vzz_axis": "at right angles to c (towards a neighbouring Si)", "isotope": "177Hf", "quadrupole_coupling_size_MHz": 206, "highest_NQR_line_MHz": 43.4}, "Fe": {"Vzz_1e21_V_per_m2": -1.89, "asymmetry": 0.43}, "Si1": {"Vzz_1e21_V_per_m2": -0.47, "asymmetry": 0.45}, "Si2": {"Vzz_1e21_V_per_m2": -0.52, "asymmetry": 0.15}}}, "structure": {"cell": {"a": 6.575, "c": 3.556}, "sites": [["Hf", "3f", 0.41, 0, 0], ["Fe", "3g", 0.7528, 0, 0.5], ["Si", "1a", 0, 0, 0], ["Si", "2d", "1/3", "2/3", 0.5]], "relaxed_in": "r²SCAN", "starting_structure": "a calculated one from the Alexandria database"}, "ground_state": {"method": "r²SCAN", "program": "dft", "energy_above_hull_meV_per_atom": 16, "magnetic_order": "antiferromagnetic"}, "notes_on_the_results": {"notes": ["At Fe, Si1 and Si2, a coarser mesh of k-points may change the gradient by up to a quarter, or by 0.04 × 10²¹ V/m² where it is small.", "The gradients are those of the magnetic state, whose order, uneven filling of the orbitals or slight distortion can give a site a gradient or an asymmetry that the structure's symmetry forbids. Where it makes a site's atoms differ, the largest is given. Vzz runs from −2.53 to −1.81 at Hf and from −1.89 to −1.08 at Fe. An NQR line leaves out the hyperfine field of that order, which would split it.", "The remaining notes are on the crystal's structure and ground state.", "The crystal lies 16 meV per atom above another structure of this formula, one from our own calculations in space group Pnma.", "In its magnetic order, a distortion shifts atoms by up to 0.01 Å, which is averaged out in the structure that is given."]}, "run_times": {"this_property": ["r²SCAN single point with electric field gradients, 2 runs (18 atoms, spin-polarised): 51 s (360 k-points) and 78 s (672 k-points) on 16 vCPUs (AMD EPYC)."]}}